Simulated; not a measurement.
{"formula": "Li2ScPaTe4", "space_group": "P2/m", "property": "magnetic ground state among collinear orders", "method": {"name": "r²SCAN+rVV10", "program": "dft", "known_error": "On compounds of Ce, Yb and the actinides in our tests, it told rightly whether a magnet has a net moment or is an antiferromagnet in 29 of 41, and gave moments to 30 of 43 that have no magnetic order. Its competing phases and elements may have used any of our builds. Put on one zero, their energies agreed within 0.13 meV per atom in nine of ten, but about one magnetic run in fifty ended in another state."}, "notes": ["The moments are spins alone, and a site's is that within a sphere whose radius is about 0.4 of its atom's shortest bond.", "The values with spin–orbit coupling rest on a further run, with no atom moved and the spins started along c. All the others leave it out.", "Few compounds of Pa have been made, so a missing competing phase is likelier than usual.", "A partly filled 5f shell has several states in r²SCAN, and a calculation can end in one that is up to 0.1 eV per atom above the lowest, with another gap and another ranking of the magnetic orders. In our tests, r²SCAN's volumes for metals with moments on uranium, plutonium or americium ran from 6% too small to 15% too large.", "DFT can miss strong correlation in the 5f bands of protactinium, so the real states at the Fermi level may be quite different.", "r²SCAN+rVV10 can give a metal moments that are too large, or that the real one lacks, and can choose the wrong order."], "caution": "Some of these results are doubtful; see the notes after them.", "structure": {"cell": {"a": 7.354, "b": 4.17, "c": 7.486, "beta": 108.36}, "sites": [["Li", "1a", 0, 0, 0], ["Li", "1e", 0.5, 0.5, 0], ["Sc", "1f", 0, 0.5, 0.5], ["Pa", "1g", 0.5, 0, 0.5], ["Te", "2m", 0.2371, 0, 0.7489], ["Te", "2n", 0.2336, 0.5, 0.2395]], "relaxed_in": "r²SCAN+rVV10", "starting_structure": "a calculated one from the Alexandria database"}, "values": {"magnetic_order": "antiferromagnetic", "kind_of_order_is_decided_in_this_method": true, "net_moment_μB_per_formula_unit": 0.0, "site_moments_μB": {"Sc": [0.21, -0.21], "Pa": [1.28, -1.28]}, "with_spin_orbit": {"sizes_of_spin_moments_μB": {"Sc": 0.22, "Pa": 1.15}}, "without_it_on_the_same_k_points": {"sizes_of_spin_moments_μB": {"Sc": 0.21, "Pa": 1.29}}, "list_of_orders": [{"order": "the ground state's order (spins opposed in none of the Pa–Pa pairs at 4.17 Å, none at 7.35 Å and all at 7.49 Å)", "energy_meV_per_magnetic_atom": -9.6}, {"order": "parallel spins", "energy_meV_per_magnetic_atom": 0}, {"order": "spins opposed in none of the Pa–Pa pairs at 4.17 Å, all at 7.35 Å and none at 7.49 Å", "energy_meV_per_magnetic_atom": 39}, {"order": "spins opposed in none of the Pa–Pa pairs at 4.17 Å, all at 7.35 Å and all at 7.49 Å", "energy_meV_per_magnetic_atom": 49}, {"order": "spins opposed in all of the Pa–Pa pairs at 4.17 Å, all at 7.35 Å and none at 7.49 Å", "energy_meV_per_magnetic_atom": 147}]}, "ground_state": {"method": "r²SCAN+rVV10", "program": "dft", "energy_above_hull_meV_per_atom": 37}, "notes_on_the_results": {"notes": ["By their coarse meshes of k-points, the list's energies can be several meV off.", "The moments on protactinium are the spins alone, without the orbital moment, which opposes the spin and is usually as large or larger. The real moments on protactinium, and their order, may be quite different, and in many such metals they vanish.", "Spins are parallel out to 7.35 Å, and opposed in all of the Pa–Pa pairs at 7.49 Å and in none at 8.34 Å. The spins form alternating (001) layers, 7.1 Å apart.", "This is the lowest state found from nine collinear starts. The list's distances and energies, per Pa, are from rougher runs with fewer k-points, on the structure relaxed from parallel spins. With the full k-points, and relaxed only where that promised a gain, this state lies 9.9 meV per Pa below parallel spins. Relaxing this order promised next to no gain, so its structure is the one to which the parallel start relaxed. The list leaves out further states, from +149 up.", "Spin–orbit coupling takes the ground state's density of states at the Fermi level from 0.33 to 0.42 per eV per atom."]}}